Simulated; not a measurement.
{"formula": "CoNbO4", "space_group": "C2/m", "property": "Seebeck coefficient against doping and temperature", "of": {"carriers": "electrons"}, "method": {"name": "Boltzmann equation at a constant relaxation time, on HSE06's bands with spin–orbit coupling, as our own script fitted them to its levels and r²SCAN's", "program": "The DFT code and BoltzTraP2 26.3.1", "known_error": "In our only tests with gaps over 1 eV in r²SCAN, on three oxides and TiCoSb, whose gaps reach 2.2 eV, it fell short of all 14 measured coefficients, typically by a third."}, "notes": ["BoltzTraP2 interpolated the bands from 481 k-points that symmetry leaves distinct, and misses further points near the edges by about 1 meV.", "Each mass is that of one parabolic band with as many electrons and the same conductivity or Seebeck coefficient.", "While one sign of carrier conducts, the coefficient depends on how the relaxation time changes with energy, and not on its length. The second set of values has scattering in proportion to the density of states, which in doped crystals missed measurements by more, nearly always falling short, and sometimes had the wrong sign.", "Doping only moves the Fermi level in the static crystal's bands, which is crude at 10²¹ per cm³. Phonon drag and polarons are left out, and whether the crystal can be so doped or so heated isn't calculated.", "The remaining notes are on the crystal's structure and ground state.", "In a compound of low-spin Fe, Co or Ni without moments, the gap in r²SCAN+U can be too wide as well as too narrow."], "caution": "Some of these results are doubtful; see the notes after them.", "values": {"net_doping_per_cm3": [1e+18, 1e+19, 1e+20, 1e+21], "seebeck_coefficient_microvolt_per_K": {"300 K": [-601, -404, -217, -82], "600 K": [-706, -508, -313, -141], "900 K": [-760, -562, -365, -178]}, "seebeck_coefficient_with_scattering_by_density_of_states_microvolt_per_K": {"300 K": [-526, -331, -154, -18], "600 K": [-630, -433, -240, -89], "900 K": [-703, -504, -310, -147]}, "seebeck_coefficient_by_axis_microvolt_per_K": {"best conducting": {"300 K": [-606, -409, -222, -86], "600 K": [-713, -515, -320, -146], "900 K": [-766, -568, -371, -182]}, "second": {"300 K": [-575, -378, -188, -24], "600 K": [-648, -450, -253, -68], "900 K": [-690, -492, -294, -102]}, "third": {"300 K": [-556, -359, -172, -25], "600 K": [-638, -440, -244, -64], "900 K": [-683, -485, -288, -99]}}, "conductivity_over_relaxation_time_1e18_per_ohm_m_s": {"300 K": [0.029, 0.29, 2.9, 25], "600 K": [0.026, 0.26, 2.5, 22], "900 K": [0.023, 0.23, 2.2, 21]}, "conductivity_over_relaxation_time_by_axis_1e18_per_ohm_m_s": {"best conducting": {"300 K": [0.073, 0.73, 7.5, 69], "600 K": [0.069, 0.69, 6.9, 63], "900 K": [0.063, 0.63, 6.3, 59]}, "second": {"300 K": [0.0091, 0.091, 0.87, 4.4], "600 K": [0.0059, 0.058, 0.55, 3.3], "900 K": [0.0038, 0.038, 0.36, 2.5]}, "third": {"300 K": [0.0034, 0.033, 0.29, 1.2], "600 K": [0.0019, 0.019, 0.18, 0.97], "900 K": [0.0012, 0.012, 0.11, 0.74]}}, "fermi_level_above_the_conduction_band_bottom_eV": {"300 K": [-0.11, -0.05, 0.02, 0.14], "600 K": [-0.29, -0.17, -0.04, 0.12], "900 K": [-0.49, -0.31, -0.13, 0.08]}, "conductivity_mass_in_electron_masses": {"300 K": [0.99, 0.99, 0.98, 1.1], "600 K": [1.1, 1.1, 1.1, 1.3], "900 K": [1.2, 1.2, 1.3, 1.4]}, "seebeck_mass_in_electron_masses": {"300 K": [2.3, 2.3, 2.4, 2.8], "600 K": [2.6, 2.6, 2.6, 2.8], "900 K": [2.6, 2.6, 2.6, 2.6]}, "highest_power_factor_over_relaxation_time_1e10_W_per_m_K2_s": {"300 K": 17, "600 K": 45, "900 K": 66}, "doping_at_that_power_factor_per_cm3": {"300 K": 5e+20, "600 K": 9e+20, "900 K": 1e+21}, "seebeck_coefficient_at_that_power_factor_microvolt_per_K": {"300 K": -113, "600 K": -146, "900 K": -178}, "gap_of_these_bands_eV": 3.38}, "structure": {"cell": {"a": 12.075, "b": 3.803, "c": 6.456, "beta": 107.86}, "sites": [["Co", "4i", 0.2052, 0, 0.3283], ["Nb", "4i", 0.1049, 0, 0.7365], ["O", "4i", 0.0569, 0, 0.3625], ["O", "4i", 0.1438, 0, 0.026], ["O", "4i", 0.2639, 0, 0.6395], ["O", "4i", 0.3587, 0, 0.3025]], "relaxed_in": "r²SCAN+U (U = 2.3 eV on Co)", "starting_structure": "a measured one from the Crystallography Open Database"}, "ground_state": {"method": "r²SCAN+U", "program": "dft", "energy_above_hull_meV_per_atom": 48, "magnetic_order": "none"}, "notes_on_the_results": {"notes": ["The bands are r²SCAN's, corrected by a fit to HSE06's own levels at 67 k-points. Near the edges the fit misses a point that is left out of it by about 23 meV, on average.", "The bands have a gap of 3.38 eV, against a gap of 1.17 eV in r²SCAN with spin–orbit coupling.", "Within 0.3 eV of their bottom, the conduction bands have minima at the zone-boundary point k = (0, 0, 0.5) (one valley). Here k is in the reciprocal axes of the conventional cell. Near the valence band's top the fit misses one of HSE06's own levels by 121 meV. Near the conduction band's bottom the fit misses one of HSE06's own levels by 26 meV, so a valley there may be only the fit's, and the electrons' masses and coefficients may be well off. Valleys with a barrier of under 15 meV between them count as one.", "The values without an axis are for grains of all orientations side by side. In so low a symmetry the axes are the conductivity's principal ones, which are found anew at each doping and temperature. It can conduct under 5% as well along the second and along the third as it does at best, so the coefficient there is of little use.", "The highest power factor is sought among the dopings of 10¹⁷ to 10²¹ per cm³ that give the coefficient the carriers' own sign, and leave the Fermi level within 0.5 eV of the gap. At 900 K it is still rising at one of those limits."]}, "run_times": {"this_property": ["r²SCAN single point, 2 runs (12 atoms): 6 s (72 k-points) and 15 s (270 k-points) on 4 vCPUs (AMD EPYC).", "r²SCAN single point with band energies (12 atoms, 72 k-points, bands at 142 k-points): 7 s on 16 vCPUs (AMD EPYC).", "r²SCAN single point with band energies, 2 runs (12 atoms, 72 k-points): 9 s (bands at 22 k-points) and 11 s (bands at 28 k-points) on 4 vCPUs (AMD EPYC).", "r²SCAN+SOC single point with band energies, 8 runs (12 atoms, 72 k-points): from 9 s (bands at 17 k-points) to 24 s (bands at 126 k-points) on 16 vCPUs (AMD EPYC), summing to 2.1 min.", "Gaussian-process model of a hybrid's correction to the bands, 5 runs: 3 to 4 s each on 4 vCPUs (AMD EPYC), summing to 19 s.", "HSE06+SOC single point with band energies, 4 runs (12 atoms, 36 k-points, light settings): from 49 s (bands at 12 k-points) to 61 s (bands at 18 k-points) on 16 vCPUs (AMD EPYC), summing to 3.6 min.", "BoltzTraP2, band interpolation and Boltzmann transport (12 atoms, 10 bands, 481 irreducible k-points): 10 s on 4 vCPUs (AMD EPYC).", "BoltzTraP2, band interpolation and search for valleys (12 atoms, 10 bands, 481 irreducible k-points): 8 s on 4 vCPUs (AMD EPYC).", "Together these used 1.7 vCPU-hours."]}}